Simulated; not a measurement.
{"fragment": "CH3CH2I", "formula": "C2H5I", "covered_by": "dmbd*, 2 in the cell, or 1.3 a nm²", "abbreviations": {"dmbd": "2,3-dimethylbutadiene, C6H10"}, "face": "Ru(0001)", "about": "Part of a network of reactions for the thermal atomic layer deposition of Ru on itself. The slab was cut from the crystal at rev-vdW-DF2's lattice (a = 2.711, c = 4.276 Å), and is 6.4 Å thick, with its lowest 50% of atoms held. In rev-vdW-DF2's tests of this slab with Cl, CO and an adatom, a finer k-mesh than the energies' moved an energy of adsorption by up to 0.01 eV (0.5%), a wider cell (where the site was the same) by 0.01 eV (0.6%), and more held layers by 0.07 eV (3.3%), where the percentages are of those energies' mean size.", "method": "Plane-wave PAW DFT in our DFT code. rev-vdW-DF2 made the structures and vibrations, from starts that learned potentials proposed, and r²SCAN+rVV10, optB88-vdW and RPBE are single points on those structures. optB88-vdW is close kin to rev-vdW-DF2, so their agreement shows little. RPBE has no dispersion, so it binds large fragments too weakly, to the slab and to each other. A star marks what is adsorbed. Energies are electronic, with no zero-point energy unless they say so. PET-MAD ran with D3 dispersion. The slab is Ru100, with its lowest 50 atoms held, in a cell of 1.59 nm² by 25 Å, with a dipole correction. Its k-mesh is 2×2 shifted for structures and 3×3 shifted for energies, which are extrapolated from a Gaussian smearing of 0.2 eV. Each energy had a search for lower electronic states. rev-vdW-DF2's also tested for a magnet, and the other methods have spin only where it found one. In a bond or a structure the slab's atoms are marked (s) and the layer's (l), and z is from the slab's highest atom under the layer alone. Atoms count as bonded within 1.22 times the sum of their covalent radii plus 0.1 Å, and hollows of different stacking aren't told apart. Wavenumbers are with the slab held still, so by the reduced mass the stretch of a bond to one of its atoms is too low, by up to about half where that atom is much the lighter. The layer is held still too, so the stretch of a heavy atom's bond to one of its light atoms can be several times too low. The layer's copies are spectators, and whatever the equation names is added to them. Every structure has that same count, which stay whole on the slab but are arranged anew, and its energy is taken against the layer alone, as its own search arranged it, which needn't be the lowest way. What is added can squeeze the spectators into the rest of a small cell, which can cost more than on a wide face at this coverage. Only a metal atom that is added, bare or in a complex, may bond to spectators, and not if one of its ligands is their like. Any other bond to one counts as another species, and so as another step. Whether such a layer would form, or last at a process's temperature, isn't tested here.", "the_layer_alone_in_rev-vdW-DF2": {"copies_by_their_bonds": {"C to 1 Ru (×2); C to 2 Ru; C to 3 Ru; H to 1 Ru (×2)": 1, "C to 1 Ru (×3); C to 3 Ru": 1}}, "known_errors": ["Against 9 binding energies of H, O and small molecules on Ru, Rh and Ir, derived from measurements, the mean absolute error was 0.33 eV (29% of the mean size) in rev-vdW-DF2, 0.49 (43%) in r²SCAN+rVV10, 0.33 (29%) in optB88-vdW and 0.29 (25%) in RPBE. In rev-vdW-DF2, all of them were too strong. RPBE's error is mostly that of NH₃ and two alkanes, which it binds too weakly or not at all. In rev-vdW-DF2, 7 differences between them of over 0.2 eV (0.61 on average) were 25% off, and 100% had the right sign. So rev-vdW-DF2 missed our pass mark (0.2 eV and 25%, with differences under 50% off and 85% right in sign). Trends between faces are barely tested. No measured case had a halogen, a precursor or a large ligand, or was on Mo or a compound.", "That check is of clean faces. Among spectators only two values were checked, water's binding among O on Ru and CO's barrier to burning among O on Rh (with 0.44 of a layer, against the measured 0.5), and the mean absolute error was 0.18 eV (20% of the mean size) in rev-vdW-DF2, 0.33 (37%) in r²SCAN+rVV10, 0.18 (21%) in optB88-vdW and 0.27 (30%) in RPBE. These are too few for a pass.", "A lower arrangement may exist. A fragment that is no step's reactant has seldom had such a start.", "Of 161 random states and tops on covered faces, a search twice as long from another seed found one lower by over 0.1 eV for 29 (18%), by 1.12 eV at most, and only a higher one for 25. It found one for 1 of the 2 that had none.", "In 14 random cases with no spin in the narrower cells, VASP's r²SCAN+rVV10 gave the saddles' heights over their two ends within 0.008 eV of this program's on average (1.0% of their mean size), and 0.04 eV at worst."], "search": "The learned potential PET-MAD relaxed 73 starts, and then 32 changes to the lowest. Another learned potential relaxed the lowest again. DFT relaxed 4 of the proposed structures.", "reaction": "CH3CH2I(g) → CH3CH2I*", "its_energy_eV": {"covered": {"rev-vdW-DF2": -1.28, "r²SCAN+rVV10": -1.46, "optB88-vdW": -1.29, "RPBE": -0.26, "range": "1.20 eV, 112% of their mean size (0.18 eV without RPBE)", "signs": "agree"}, "clean": {"rev-vdW-DF2": -1.43, "r²SCAN+rVV10": -1.64, "optB88-vdW": -1.4, "RPBE": -0.44}}, "rise_from_the_clean_face_eV": {"rev-vdW-DF2": 0.15, "r²SCAN+rVV10": 0.18, "optB88-vdW": 0.11, "RPBE": 0.18, "range": "0.07 eV, 45% of their mean size (0.07 eV without RPBE)", "signs": "agree"}, "in_rev-vdW-DF2": {"bonded": "I to 3 Ru", "bonded_on_the_clean_face": "I to 3 Ru", "bonds_to_the_slab_Å": {"I8–Ru(s)": [2.68, 2.72, 3.18]}, "own_bonds_Å": {"C1–H2": 1.1, "C1–H3": 1.1, "C1–H4": 1.11, "C1–C5": 1.5, "C5–H6": 1.1, "C5–H7": 1.1, "C5–I8": 2.3}, "bader_charge_e": 0.06, "bader_charges_e": {"C1": 0.02, "H2": -0.0, "H3": 0.01, "H4": 0.01, "C5": -0.15, "H6": 0.04, "H7": 0.02, "I8": 0.1}, "work_function_eV": {"the_layer_alone": 4.05, "with_it": 3.67}, "wavenumbers_cm-1": "38 43 67 75 107 118 212 234 355 697 883 920 1020 1108 1190 1348 1398 1417 1419 2873 2928 2940 2990 3031", "to_the_nearest_spectators_Å": ["H4–H(l) 3.22", "I8–H(l) 4.18"], "structure_Å": "C1 0.00 0.00 3.61; H2 -0.87 0.02 4.28; H3 0.80 0.60 4.07; H4 -0.27 0.50 2.66; C5 0.49 -1.40 3.36; H6 1.34 -1.46 2.66; H7 0.67 -2.00 4.26; I8 -1.11 -2.60 2.23; Ru(s) -2.95 -3.71 -0.11; Ru(s) -0.19 -3.71 -0.08; Ru(s) -1.56 -1.32 -0.09; H(l) -1.21 3.45 1.78; H(l) -4.73 -0.59 2.79"}, "notes": ["Some of the clean face's values are from a cell of another width."], "run_times": ["a search for a fragment's layers with the learned potential PET-MAD (212 atoms): 4,407 s on 16 vCPUs (AMD EPYC).", "anneals by molecular dynamics, and relaxations with a learned potential, and not DFT (132 atoms): 113 s on one shared H100.", "relaxations with a learned potential, and not DFT, 2 runs (132 to 140 atoms): 1 s each on one shared H100.", "rev-vdW-DF2 relaxation of a slab in our DFT code, 8 runs (132 to 140 atoms): 158 to 1,647 s each on 16 vCPUs (AMD EPYC, Intel Xeon).", "a run of our DFT code that needed more memory (132 atoms): 815 s on 16 vCPUs (AMD EPYC).", "rev-vdW-DF2 single point on a slab in our DFT code, with a search for lower electronic states (132 atoms): 463 s on 32 vCPUs (AMD EPYC).", "a search for a fragment's poses with the learned potential PET-MAD (108 atoms): 499 s on 16 vCPUs (AMD EPYC).", "a search for a fragment's poses among spectators with the learned potential PET-MAD (140 atoms): 921 s on 16 vCPUs (Intel Xeon).", "r²SCAN+rVV10 single point on a slab in our DFT code, with a search for lower electronic states, 2 runs (132 to 140 atoms): 349 to 427 s each on 16 vCPUs (AMD EPYC).", "optB88-vdW single point on a slab in our DFT code, with a search for lower electronic states, 2 runs (132 to 140 atoms): 102 to 117 s each on 16 vCPUs (AMD EPYC).", "RPBE single point on a slab in our DFT code, with a search for lower electronic states, 2 runs (132 to 140 atoms): 103 to 239 s each on 16 vCPUs (AMD EPYC, Intel Xeon).", "rev-vdW-DF2 single point on a slab in our DFT code, with a search for lower electronic states, 3 runs (132 to 140 atoms): 83 to 1,166 s each on 16 vCPUs (AMD EPYC, Intel Xeon).", "rev-vdW-DF2 force constants of an adsorbate by finite differences in our DFT code, 2 runs (140 atoms): 980 to 1,720 s each on 16 vCPUs (AMD EPYC, Intel Xeon)."]}